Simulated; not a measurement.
{"formula": "Sr2ZnP2", "space_group": "Cmc2_1", "property": "point defect", "of": {"defect": "Cr on Zn's site"}, "method": {"name": "HSE06 supercell at one k-point, with the atoms held where r²SCAN+rVV10 left them after a search in PBEsol, and corrected for its size", "program": "VASP 6.6.1, with our DFT code for the band gap and the permittivities, and pydefect 0.10.1 for the correction", "known_error": "Twelve levels of V to Ni in five semiconductors, none an oxide or halide, lay 0.2 eV too near the valence band on average and up to 0.75."}, "notes": ["Charges from +4 to −4 were calculated, in a supercell of 50 atoms whose images lie 11.1 Å apart. There, at one mean-value k-point, away from Γ, VASP relaxed 52 defect structures with PBEsol, and then, with r²SCAN+rVV10, the best at each charge that the defect held. A relaxation stops, often at its first step in the second functional, once it is predicted to gain under 4 meV more in the first or 8 meV in the second, and that gain is counted. One that runs out of steps may have up to 50 meV left. The size correction (after Kumagai and Oba) uses a static permittivity of 14.3 to 18.2 by axis.", "Where Cr has a partly filled d or f shell, its levels are less sure, since its structures and spins come from semilocal functionals, and a hybrid too can misplace such a shell.", "Only the nearest neighbours are listed, so longer bonds may be left out.", "The remaining notes are on the crystal's structure and ground state.", "The gap in r²SCAN+rVV10 is typically 20 to 30% too narrow, by our tests."], "values": {"host_band_gap_eV": 1.54, "stable_charges": [1, 0, -1], "transition_levels": [{"charges": "+1/0", "above_valence_band_eV": 0.13, "below_conduction_band_eV": 1.41}, {"charges": "0/-1", "above_valence_band_eV": 0.68, "below_conduction_band_eV": 0.86}]}, "structure": {"cell": {"a": 4.197, "b": 16.093, "c": 7.395}, "sites": [["Sr", "4a", 0, 0.0348, 0], ["Sr", "4a", 0, 0.2064, 0.3281], ["Zn", "4a", 0, 0.4054, 0.1412], ["P", "4a", 0, 0.165, 0.7215], ["P", "4a", 0, 0.4385, 0.7982]], "relaxed_in": "r²SCAN+rVV10", "starting_structure": "a calculated one from the Alexandria database"}, "ground_state": {"method": "r²SCAN+rVV10", "program": "our DFT code", "energy_above_hull_meV_per_atom": 0, "magnetic_order": "none"}, "notes_on_the_results": {"notes": ["VASP then ran HSE06 on seven of the defect's structures and on the perfect cell, with the atoms held. Those are the states that were stable in r²SCAN or might become so, with any other spin that lay lowest in PBEsol but that neither of the two could hold, and the hybrid hasn't tested any other charge. The valence-band top is the perfect cell's highest level, moved by r²SCAN's step from its k-point to the true top, and the gap of 1.5 eV is HSE06's by our DFT code.", "As the Fermi level rises through the gap, the defect's charge goes from +1 to 0, then −1. (+1/0) lies 0.13 eV above the valence-band top and 1.41 eV below the conduction-band bottom. (0/−1) lies 0.68 eV above the valence-band top and 0.86 eV below the conduction-band bottom.", "Counting from the valence-band top, the study from r²SCAN+rVV10's energies, in the same gap, has (+2/+1) at 0.09 eV; (+1/0) at 0.38 eV; (0/−1) at 0.76 eV.", "At a charge of +1, with three unpaired electrons and 88% of the atoms' spin on one Cr, it has 4 P at 2.41 to 2.53 Å, where Zn had 4 P at 2.46 to 2.77 Å. At a charge of 0, with four unpaired electrons and 93% of the atoms' spin on one Cr, it has 4 P at 2.47 to 2.73 Å, where Zn had 4 P at 2.46 to 2.77 Å. At a charge of −1, with five unpaired electrons and 92% of the atoms' spin on one Cr, it has 4 P at 2.53 to 2.77 Å, where Zn had 4 P at 2.46 to 2.77 Å.", "In HSE06 some of the charge is in a band at a charge of −2 and −4, so those are left out."]}, "run_times": {"this_property": ["Our DFT code, r²SCAN single point, 2 runs (10 atoms): 15 s (160 k-points) and 18 s (48 k-points) on 4 vCPUs (AMD EPYC).", "Our DFT code, r²SCAN single point with band energies, 2 runs (10 atoms, 48 k-points): 11 s (bands at 8 k-points) and 24 s (bands at 66 k-points) on 4 vCPUs (AMD EPYC).", "Our DFT code, HSE06 single point (10 atoms, 80 k-points): 48 s on 16 vCPUs (AMD EPYC).", "Our DFT code, r²SCAN single point with band energies (10 atoms, 80 k-points, bands at 4 k-points): 19 s on 4 vCPUs (Intel Xeon).", "Our DFT code, r²SCAN DFPT Γ-point phonons, permittivity and Born charges with their ground state (10 atoms, 120 k-points, 540-point k-mesh for the density and further k-points of its own for the field's response): 68 s on 16 vCPUs (AMD EPYC).", "pydefect, finite-size charge corrections, 62 runs: 1 to 4 s each on 4 vCPUs, summing to 2.6 min.", "Its runs, timed or not, include those on the perfect crystal, and the semilocal search for the defect's structures."]}}